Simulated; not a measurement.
{"material": "Zr₂Co on 6H-SiC(0001)", "family": "contacts to silicon carbide", "design": {"semiconductor": "6H-SiC", "face": "(0001)", "contact": "Zr2Co"}, "name": "Zr₂Co on 6H-SiC(0001)", "semiconductor": "6H-SiC", "semiconductor_face": "(0001)", "contact": "Zr2Co", "contact_structure": "relaxed from COD 1524514", "contact_space_group": "I4/mcm", "spin": "parallel moments", "terminating_element": null, "segregated_element": null, "method": "Periodic cells of alternating semiconductor and contact, each with two interfaces and its own orientation of the contact, which takes the strain. The learned potential PET-MAD chose each cell's endings and arrangement. Our DFT code then relaxed all but the semiconductor's middle in r²SCAN (PAW, 480 eV). A barrier joins r²SCAN's Fermi level to the bulk's HSE06 band edges through the electrostatic potential in that middle, with spin–orbit coupling in the valence edge. It is the named face's, and the interface energy is the mean of that face's and the opposite one's. The interface energy is against the bulk semiconductor and the strained contact, whose strain energy is the learned potential's, at the chemical potentials given, which are in the middle of any range that is left free, and against the pure element for any added atoms. That with no reservoir has each cell at the potentials that favour it least, of those that the two crystals allow. A relaxation has settled once its forces are under 0.12 eV/Å and the next step promises under 0.03 eV, or once they are under 0.35 eV/Å and two steps have gained under 0.03 eV.", "check_against_measurements": {"summary": "This method failed its comparison with measurements on such contacts. Against 8 published barriers of cleanly laid or reacted contacts on bare 6H-SiC, it was 0.39 eV off (root mean square), and 0.18 eV too high on average. Seven more, on oxygen-covered 3C-SiC, were 0.71 eV too low. Over all 15, the difference between two contacts was 0.51 eV off, which is worse than the 0.41 eV of predicting none, and had the right sign in only 12 of 23 pairs that differ by 0.2 eV or more. Most compounds, and interface energies, are unchecked. The calculated gaps are 0.11 to 0.14 eV under the measured ones in Hara's thesis (Kyoto University). So these values are this method's, and aren't known to be a real contact's.", "properties": {}}, "notes": ["with one cell, the barrier is that of the arrangement found, and another search could give a different one", "on this polar face the barrier is rough, as the potential's slope in the semiconductor's middle is followed in a straight line to the face", "every interface is clean and at 0 K; the search lets the outer 3 to 4 Å of each crystal mix, which for a reactive metal can take up most or all of the contact, as that may be only 11 Å thick", "the search is short and can miss the lowest arrangement, and the barriers have no image lowering or band bending", "the k-mesh is shifted to leave out the zone's centre, so states at a band's very edge aren't sampled; a negative barrier means that the Fermi level lies in the band, and its size is rough", "VASP supplied the band edges' small steps from the k-mesh to the true extrema, and the spin–orbit shift", "the learned potential has no spin; in r²SCAN the moments were set parallel and no other order was tried, though the real crystal may be antiferromagnetic or nonmagnetic", "the search could add or remove outer atoms, so the element that meets the contact needn't be the one that usually ends this face"], "electron_barrier_eV": 0.77, "hole_barrier_eV": 2.13, "hse06_band_gap_eV": 2.91, "interface_energy_J_per_m2": 0.34, "interface_energy_with_no_reservoir_J_per_m2": 0.7, "values_are": "means over the cells", "cells_without_a_result": 0, "barrier_standard_error_eV": 0.27, "barrier_standard_error_is": "from the 0.27 eV by which such a contact's cells usually scatter", "chemical_potentials_against_the_elements_eV": {"Si": -0.36, "C": -0.36, "Zr": -0.13, "Co": -0.27}, "cells": [{"contact_face": "(110)", "contact_strains_percent": [3.5, -4.2], "area_angstrom2": 24.6, "formula": "C24Co7Si26Zr11", "electron_barrier_eV": 0.77, "hole_barrier_eV": 2.13, "interface_energy_J_per_m2": 0.34, "rough_electron_barrier_at_the_opposite_face_eV": 2.09, "k_mesh": [6, 6, 1], "largest_force_eV_per_angstrom": 0.109, "relaxation_settled": true, "thickest_mixed_layer_angstrom": 0.0, "contact_atoms": 18, "contact_atoms_over_3.6_angstrom_from_the_semiconductors": 11, "structure_from_the_learned_potential": {"lattice_angstrom": [[0.0, 5.329, 0.0], [-4.615, -2.664, 0.0], [0.035, 0.897, 34.244]], "species": ["Zr", "Zr", "Co", "Co", "Zr", "Si", "Si", "C", "C", "C", "Si", "Si", "Si", "C", "C", "C", "Si", "Si", "Si", "C", "C", "C", "Si", "Si", "Si", "C", "C", "C", "Si", "Si", "Si", "C", "C", "C", "Si", "Si", "Si", "C", "C", "C", "Si", "Si", "Si", "C", "C", "C", "Si", "Si", "Si", "C", "C", "C", "Si", "Si", "Si", "Co", "Zr", "Zr", "Zr", "Co", "Co", "Zr", "Zr", "Zr", "Zr", "Co", "Co", "Zr"], "cartesian_positions_angstrom": [[-2.933, -0.894, -13.03], [-1.47, 1.77, -12.279], [-3.953, 0.484, -11.208], [-3.943, -2.274, -11.208], [-1.567, -0.898, -10.189], [-2.87, 1.766, -9.73], [-0.249, 1.768, -9.714], [-1.536, -0.891, -7.893], [-0.014, 1.776, -7.84], [-3.068, 1.778, -7.843], [-3.059, -0.014, -7.258], [-0.019, -0.016, -7.255], [-1.541, 2.694, -7.226], [-3.078, -0.003, -5.351], [0.0, -0.003, -5.35], [-1.54, 2.666, -5.334], [0.0, 1.774, -4.724], [-1.538, 4.442, -4.723], [-3.078, 1.773, -4.724], [0.0, 1.776, -2.831], [-1.538, 4.441, -2.831], [-3.077, 1.776, -2.831], [-1.538, 0.888, -2.204], [-3.077, -1.776, -2.204], [0.0, 3.553, -2.204], [-1.538, 0.888, -0.317], [-3.077, -1.776, -0.317], [0.0, 3.553, -0.317], [-3.077, 0.0, 0.314], [0.0, 0.0, 0.314], [-1.538, 2.664, 0.314], [-3.077, 0.0, 2.206], [0.0, 0.0, 2.206], [-1.538, 2.664, 2.206], [-1.538, 0.888, 2.831], [-3.077, -1.776, 2.831], [0.0, 3.553, 2.831], [-1.537, 0.889, 4.724], [-3.079, -1.777, 4.724], [-0.001, 3.556, 4.724], [-0.0, 1.782, 5.344], [-1.543, 4.44, 5.345], [-3.074, 1.775, 5.346], [-4.614, -0.88, 7.242], [-3.07, 1.774, 7.244], [-1.544, 4.438, 7.243], [-4.615, 2.667, 7.839], [-1.538, 2.665, 7.874], [-3.077, 0.001, 7.874], [-4.618, 2.666, 9.685], [-1.54, 2.663, 9.808], [-3.078, -0.002, 9.808], [-3.104, 1.789, 10.384], [-1.513, 4.452, 10.386], [-4.616, -0.916, 10.396], [-4.61, 2.663, 11.842], [-1.562, 2.674, 12.672], [-3.059, 0.009, 12.674], [-0.001, 5.329, 14.196], [-2.319, 3.996, 14.922], [-2.314, 1.332, 14.924], [-0.021, 2.664, 15.629], [-1.577, -0.002, 17.16], [-3.05, 2.664, 17.18], [0.022, 2.666, 18.685], [-2.158, 1.394, 19.352], [-2.165, 3.936, 19.353], [0.171, 5.332, 20.471]]}, "structure_relaxed_in_r2scan": {"lattice_angstrom": [[0.0, 5.329, 0.0], [-4.615, -2.664, 0.0], [0.081, 0.888, 34.157]], "species": ["Zr", "Zr", "Co", "Co", "Zr", "Si", "Si", "C", "C", "C", "Si", "Si", "Si", "C", "C", "C", "Si", "Si", "Si", "C", "C", "C", "Si", "Si", "Si", "C", "C", "C", "Si", "Si", "Si", "C", "C", "C", "Si", "Si", "Si", "C", "C", "C", "Si", "Si", "Si", "C", "C", "C", "Si", "Si", "Si", "C", "C", "C", "Si", "Si", "Si", "Co", "Zr", "Zr", "Zr", "Co", "Co", "Zr", "Zr", "Zr", "Zr", "Co", "Co", "Zr"], "cartesian_positions_angstrom": [[-3.012, -0.894, -13.038], [-1.503, 1.768, -12.246], [-3.928, 0.479, -11.205], [-3.934, -2.258, -11.205], [-1.537, -0.892, -10.227], [-2.902, 1.778, -9.714], [-0.218, 1.78, -9.698], [-1.534, -0.89, -7.91], [-0.013, 1.778, -7.835], [-3.061, 1.78, -7.839], [-3.055, -0.012, -7.263], [-0.018, -0.014, -7.26], [-1.537, 2.695, -7.226], [-3.075, -0.006, -5.35], [0.002, -0.005, -5.348], [-1.537, 2.667, -5.331], [0.002, 1.772, -4.728], [-1.536, 4.442, -4.723], [-3.076, 1.772, -4.728], [0.0, 1.776, -2.831], [-1.538, 4.441, -2.831], [-3.077, 1.776, -2.831], [-1.538, 0.888, -2.204], [-3.077, -1.776, -2.204], [0.0, 3.553, -2.204], [-1.538, 0.888, -0.317], [-3.077, -1.776, -0.317], [0.0, 3.553, -0.317], [-3.077, 0.0, 0.314], [0.0, 0.0, 0.314], [-1.538, 2.664, 0.314], [-3.077, 0.0, 2.206], [0.0, 0.0, 2.206], [-1.538, 2.664, 2.206], [-1.538, 0.888, 2.831], [-3.077, -1.776, 2.831], [0.0, 3.553, 2.831], [-1.536, 0.887, 4.725], [-3.08, -1.779, 4.725], [-0.002, 3.556, 4.725], [0.0, 1.782, 5.347], [-1.544, 4.439, 5.346], [-3.073, 1.773, 5.346], [-4.617, -0.882, 7.242], [-3.073, 1.773, 7.242], [-1.546, 4.437, 7.242], [-4.617, 2.664, 7.845], [-1.541, 2.664, 7.879], [-3.078, 0.0, 7.88], [-4.619, 2.662, 9.696], [-1.542, 2.664, 9.799], [-3.081, -0.0, 9.8], [-3.098, 1.785, 10.403], [-1.524, 4.449, 10.403], [-4.619, -0.91, 10.398], [-4.62, 2.675, 11.878], [-1.566, 2.663, 12.69], [-3.06, -0.007, 12.684], [-0.01, 5.326, 14.214], [-2.313, 3.997, 14.93], [-2.32, 1.345, 14.924], [0.005, 2.662, 15.613], [-1.599, 0.012, 17.145], [-3.065, 2.672, 17.163], [-0.026, 2.666, 18.608], [-2.106, 1.387, 19.352], [-2.116, 3.948, 19.336], [0.17, 5.326, 20.474]]}}], "notes_on_the_results": {"notes": ["the search could add or remove atoms at the chemical potentials given, as if from a reservoir, and the interface energy includes what that gained; had the two crystals been their only source, with pure elements left over, the same cells would give 0.70 J/m², or less if those elements reacted in turn"]}, "run_times": ["structure search with the learned potential PET-MAD, 3 runs (68 to 138 atoms): 397 to 514 s each on 16 vCPUs (AMD EPYC, Intel Xeon).", "r²SCAN relaxation in our DFT code (68 atoms): 1,173 s on 16 vCPUs (Intel Xeon).", "r²SCAN single point in our DFT code (68 atoms): 1,427 s on 16 vCPUs (Intel Xeon)."]}